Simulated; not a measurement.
{"property": "hyperfine couplings of a paramagnetic defect, as ESR and ENDOR would see them", "host": "4H-SiC", "formula": "SiC", "defect": "an interstitial Mo", "symbol": "Mo_i", "charge": 1, "spin_S": "1/2", "method": "Every coupling is calculated by DFT, and not measured, in the plane-wave PAW program VASP 6.6.1 (a patched build), with the tensors as in Szász, Hornos, Marsman and Gali (Phys. Rev. B 88, 075202). Each is under its method's name: the screened hybrid HSE06; DD-PBE0, an unscreened hybrid with a share of 1/ε∞ = 0.151 of exact exchange (with ε∞ from r²SCAN in our DFT code); the meta-GGA r²SCAN; or the GGA PBEsol. With less exact exchange a trapped carrier tends to spread further. The cell has 160 sites, on r²SCAN's lattice from our DFT code, with the Γ point alone, a cutoff of 400 eV and the PAW files C, Mo_sv_GW and Si_GW. The starting structure and the spin came from an earlier search over sites, shapes and spins, in r²SCAN and HSE06 in our DFT code. HSE06 relaxed it at that spin, aiming at forces under 0.05 eV/Å. Each method was then made self-consistent at that one structure and spin, from HSE06's orbitals. To show the one k-point's error, which is probably smaller in the hybrids, PBEsol was also run on a 2×2×2 Monkhorst–Pack mesh. The contact term includes VASP's perturbative term for the core's polarisation at C and Mo, which VASP finds with a GGA's potential in every method. It leaves out the frozen core's polarisation at Si. The calculation is scalar-relativistic, with no spin–orbit coupling, and so has no g shift and no orbital term. It has no vibrations either. Nuclear spins, moments and abundances are from EasySpin's table, after Stone (IAEA INDC(NDS)-0658 and 0650).", "lab_check": "For transition-metal guests' own nuclei, the method missed its check against 28 measured couplings: HSE06's median error in a coupling's size was 39%, with 8 within 30%. DD-PBE0's was 39%, r²SCAN's 51% and PBEsol's 48%. Even the 16 d³ and d⁵ ions of V to Fe, which have little orbital moment, were all too small in size in HSE06, by 30 to 57%. The 5 d⁷ and d⁸ ions of Co, Ni and Cu, whose orbital term is left out, were all too large, by 15 to 216%. For nuclei other than transition-metal guests' own, the method passed its check against 73 measured couplings of 45 centres: HSE06's median error in a coupling's size was 7%, with 65 within 30%. DD-PBE0's was 7%, r²SCAN's 10% and PBEsol's 19%. HSE06's median error in 16 measured quadrupole couplings' sizes was 8%, and 58 of 71 centres had the point group of their source's model. Signs weren't checked, and many of the measured values were read from abstracts or from others' tables. Another 8 measured centres have no finished calculation.", "known_error": "In tests in HSE06 on a few centres, the largest coupling of the atom with the most spin changed by up to 7% in a cell twice as large (5 centres, in SiC, AlN, Si₃N₄ and HfO₂), by up to 3% with a higher cutoff and finer grids (9 centres), and by under 1% when relaxed further (10). In the first two of those tests, weaker couplings changed by up to 11% and 6%. All of those were at the Γ point. For five more centres in smaller cells of InGaZnO₄, In₂O₃ and ZnO, three of them at a mean-value point, the higher cutoff and finer grids changed none by over 4%. In narrower gaps the spin reaches further, and the errors are larger: for Se⁺ in Si, in PBEsol, 512 sites on a mesh changed the nearest Si's coupling by about 20%, and a weaker one by over a factor of two. Each PAW file was tested on a few small radicals or free ions, against all-electron X2C in PySCF in the same functional, with the coupling's operator by our own code. Each isotope below has VASP's error in a for the worst test with s-like spin, and for the worst with pure p or d spin, whose a comes from polarisation alone, where there was such a test. Those errors are percentages of the all-electron HSE06 value, and a positive one lies on the side away from zero. With p or d spin, much of r²SCAN's and PBEsol's difference from HSE06 in a is this error in the core's treatment, so b and the atoms' spins compare the functionals more fairly. The field gradients weren't tested in that way. Quadrupole couplings of B, Zn, Ga, Ge and In may be somewhat off. Searching 47 defects again, with three times the random moves, found a state that was over 0.1 eV lower at 5 of their 154 stable charges (3%), all in oxides.", "definitions": "Couplings are for H = S·A·I, with the state's whole spin S, and include the sign of the isotope's magnetic moment. The isotropic part a is the contact term. The axial part b is half of the dipolar principal value of largest size, so an axial tensor has a + 2b along its axis and a − b across it. At g = 2, 28.0 MHz splits a line by 1 mT. Vzz is the electric field gradient's principal value of largest size, and η is |Vxx − Vyy|/|Vzz|. In the methods other than HSE06, b and Vzz are from the principal values whose axes lie nearest to HSE06's. An atom's spin is the net spin, in electrons, of all the space that is nearer to it than to any other atom, so a vacancy's is shared among its neighbours. The parts by angular momentum are those within its PAW sphere, which misses much of a diffuse orbital and can take in some of a neighbour's. Places are in Å from the defect's middle. They and the axes are in the Cartesian frame of the primitive cell below. A small v is a vacancy.", "notes": ["Spin lies in the d shell of Mo. Except in high-spin d⁵ and octahedral d³, the missing orbital term can change its couplings by up to a factor of three, or even their sign.", "A list of an atom's neighbours stops at twelve, so more can lie within its range of lengths."], "structure_in_HSE06": {"in_words": "One Mo lies between the sites, with 6 Si at 2.19 to 2.57 Å and 6 C at 2.19 to 2.31 Å.", "atoms_as_element_x_y_z_spin": ["Mo 0.00 0.00 0.00 0.60", "C -1.60 -0.93 1.17 0.06", "Si 0.01 2.01 -0.88 0.02", "Si 1.74 -1.00 -0.87 0.02", "Si -1.74 -1.00 -0.89 0.02", "C 0.01 1.86 1.16 0.06", "C 1.62 -0.92 1.16 0.06", "C 0.00 -1.81 -1.42 0.01", "C -1.57 0.91 -1.42 0.01", "C 1.57 0.91 -1.42 0.01", "Si -1.59 0.92 1.77 0.01", "Si 0.01 -1.84 1.77 0.01", "Si 1.60 0.92 1.78 0.01"]}, "spin_on_all_atoms_by_element": {"HSE06": {"C": 0.27, "Mo": 0.6, "Si": 0.13}, "DD-PBE0": {"C": 0.28, "Mo": 0.58, "Si": 0.14}, "r²SCAN": {"C": 0.28, "Mo": 0.58, "Si": 0.14}, "PBEsol": {"C": 0.32, "Mo": 0.51, "Si": 0.17}, "PBEsol on the mesh": {"C": 0.31, "Mo": 0.52, "Si": 0.17}}, "isotopes": {"⁹⁵Mo": {"I": "5/2", "γ/2π_MHz/T": -2.788, "Q_barn": -0.022, "natural_abundance_percent": 15.92, "tests_on_radicals": {"with pure d spin": {"all_electron_a_in_HSE06_MHz": 182, "VASP's_error_percent": {"HSE06": -7, "r²SCAN": -14, "PBEsol": -7}}}}, "²⁹Si": {"I": "1/2", "γ/2π_MHz/T": -8.465, "natural_abundance_percent": 4.6832, "tests_on_radicals": {"with s-like spin": {"all_electron_a_in_HSE06_MHz": -416, "VASP's_error_percent": {"HSE06": 1, "r²SCAN": -5, "PBEsol": 2}}, "with pure p spin": {"all_electron_a_in_HSE06_MHz": -145, "VASP's_error_percent": {"HSE06": 3, "r²SCAN": -15, "PBEsol": 8}}, "VASP's_error_in_b_in_HSE06_percent": -1}}, "¹³C": {"I": "1/2", "γ/2π_MHz/T": 10.708, "natural_abundance_percent": 1.07, "tests_on_radicals": {"with s-like spin": {"all_electron_a_in_HSE06_MHz": 288, "VASP's_error_percent": {"HSE06": 1, "r²SCAN": 9, "PBEsol": 5}}, "with pure p spin": {"all_electron_a_in_HSE06_MHz": 83.2, "VASP's_error_percent": {"HSE06": 5, "r²SCAN": 40, "PBEsol": 19}}, "VASP's_error_in_b_in_HSE06_percent": 3}}}, "about_the_shells": "No symmetry was imposed on the runs. The approximate point group has those of the crystal's operations that keep the nearby atoms within 0.07 Å (0.2 Å in a flexible network, if its bonds match), and the main spins and their couplings within 15%, in HSE06 or on a mesh if one was run. Spins and tensors are averaged over it, since the supercell and its k-point often have less symmetry than the defect. Where they split like nuclei by more than that, the group found is too low. A shell is the nuclei of one element that lie about as far from the defect's middle and whose principal values match within about 5% of the largest, by symmetry or by chance. Its values are their mean, and its place, neighbours and axis are those of one of them. Only the defect's own atoms, those with the most spin and the most strongly coupled are given, and none that lies nearly as close to the defect's image in the next cell. The values are for one frozen structure, whose spin can be gathered on fewer atoms than ESR finds. A real centre that hops or tunnels between like distortions shows their average, and one on another of the host's sites may differ.", "approximate_point_group": "C3v", "shells": [{"nucleus": "⁹⁵Mo", "count": 1, "role": "the defect's own and the one with the most spin in HSE06", "place_Å": "0.00 0.00 0.00", "neighbours": "6 Si at 2.19 to 2.57 Å and 6 C at 2.19 to 2.31 Å", "spin_on_each_atom": {"HSE06": 0.603, "DD-PBE0": 0.576, "r²SCAN": 0.584, "PBEsol": 0.508, "PBEsol on the mesh": 0.517}, "spin_in_its_sphere_in_HSE06": {"s": 0.002, "p": 0.001, "d": 0.517}, "isotropic_a_MHz": {"HSE06": 59.5, "DD-PBE0": 54.2, "r²SCAN": 63.4, "PBEsol": 36.3, "PBEsol on the mesh": 38.7}, "core's_part_of_a_in_HSE06_MHz": 10.9, "axial_b_MHz": {"HSE06": -19.2, "DD-PBE0": -18.8, "r²SCAN": -16.4, "PBEsol": -17.7, "PBEsol on the mesh": -18.4}, "principal_values_in_HSE06_MHz": [78.7, 78.7, 21.1], "axis_of_b_in_HSE06": "0.00 0.00 1.00", "quadrupole_coupling_eQVzz/h_MHz": {"HSE06": -4.07, "DD-PBE0": -4.1, "r²SCAN": -3.69, "PBEsol": -4.12, "PBEsol on the mesh": -4.12}, "η_in_HSE06": 0.0}, {"nucleus": "²⁹Si", "count": 3, "place_Å": "-1.74 -1.00 -0.89", "from_the_nearest_atom_with_the_most_spin_Å": 2.19, "neighbours": "4 C at 1.78 to 2.06 Å and 1 Mo at 2.19 Å", "spin_on_each_atom": {"HSE06": 0.016, "DD-PBE0": 0.017, "r²SCAN": 0.016, "PBEsol": 0.02, "PBEsol on the mesh": 0.021}, "spin_in_its_sphere_in_HSE06": {"s": -0.001, "p": 0.001, "d": 0.004}, "isotropic_a_MHz": {"HSE06": 14.4, "DD-PBE0": 12.9, "r²SCAN": 12.9, "PBEsol": 8.6, "PBEsol on the mesh": 8.5}, "axial_b_MHz": {"HSE06": -1.4, "DD-PBE0": -1.45, "r²SCAN": -1.61, "PBEsol": -1.66, "PBEsol on the mesh": -1.78}, "principal_values_in_HSE06_MHz": [16.1, 15.4, 11.6], "axis_of_b_in_HSE06": "0.68 0.39 -0.63"}, {"nucleus": "²⁹Si", "count": 3, "place_Å": "3.10 1.79 -0.78", "from_the_nearest_atom_with_the_most_spin_Å": 3.67, "neighbours": "4 C at 1.88 to 1.89 Å", "spin_on_each_atom": {"HSE06": 0.005, "DD-PBE0": 0.005, "r²SCAN": 0.006, "PBEsol": 0.006, "PBEsol on the mesh": 0.006}, "spin_in_its_sphere_in_HSE06": {"s": 0.001, "p": 0.003}, "isotropic_a_MHz": {"HSE06": -10.0, "DD-PBE0": -10.2, "r²SCAN": -11.0, "PBEsol": -10.4, "PBEsol on the mesh": -11.3}, "axial_b_MHz": {"HSE06": -1.19, "DD-PBE0": -1.2, "r²SCAN": -1.22, "PBEsol": -1.21, "PBEsol on the mesh": -1.18}, "principal_values_in_HSE06_MHz": [-12.4, -8.9, -8.73], "axis_of_b_in_HSE06": "0.84 0.49 0.24"}, {"nucleus": "¹³C", "count": 3, "place_Å": "-1.60 -0.93 1.17", "from_the_nearest_atom_with_the_most_spin_Å": 2.19, "neighbours": "4 Si at 1.83 to 2.06 Å and 1 Mo at 2.19 Å", "spin_on_each_atom": {"HSE06": 0.062, "DD-PBE0": 0.063, "r²SCAN": 0.065, "PBEsol": 0.067, "PBEsol on the mesh": 0.065}, "spin_in_its_sphere_in_HSE06": {"s": 0.001, "p": 0.027}, "isotropic_a_MHz": {"HSE06": 0.3, "DD-PBE0": -0.08, "r²SCAN": 5.42, "PBEsol": 0.32, "PBEsol on the mesh": -0.18}, "core's_part_of_a_in_HSE06_MHz": -6.01, "axial_b_MHz": {"HSE06": 5.4, "DD-PBE0": 5.5, "r²SCAN": 5.63, "PBEsol": 5.6, "PBEsol on the mesh": 5.48}, "principal_values_in_HSE06_MHz": [11.1, -5.87, -4.34], "axis_of_b_in_HSE06": "0.24 0.14 0.96"}, {"nucleus": "²⁹Si", "count": 3, "place_Å": "0.00 3.58 -3.36", "from_the_nearest_atom_with_the_most_spin_Å": 4.91, "neighbours": "4 C at 1.86 to 1.89 Å", "spin_on_each_atom": {"HSE06": 0.002, "DD-PBE0": 0.002, "r²SCAN": 0.002, "PBEsol": 0.003, "PBEsol on the mesh": 0.003}, "spin_in_its_sphere_in_HSE06": {"p": 0.001}, "isotropic_a_MHz": {"HSE06": -5.42, "DD-PBE0": -5.92, "r²SCAN": -6.31, "PBEsol": -7.34, "PBEsol on the mesh": -8.13}, "axial_b_MHz": {"HSE06": -0.36, "DD-PBE0": -0.38, "r²SCAN": -0.39, "PBEsol": -0.43, "PBEsol on the mesh": -0.42}, "principal_values_in_HSE06_MHz": [-6.14, -5.09, -5.04], "axis_of_b_in_HSE06": "0.00 -0.19 0.98"}, {"nucleus": "¹³C", "count": 3, "place_Å": "1.57 0.91 -1.42", "from_the_nearest_atom_with_the_most_spin_Å": 2.31, "neighbours": "4 Si at 1.88 to 1.99 Å and 1 Mo at 2.31 Å", "spin_on_each_atom": {"HSE06": 0.006, "DD-PBE0": 0.007, "r²SCAN": 0.006, "PBEsol": 0.008, "PBEsol on the mesh": 0.008}, "spin_in_its_sphere_in_HSE06": {"s": -0.001, "p": -0.004}, "isotropic_a_MHz": {"HSE06": -5.36, "DD-PBE0": -4.76, "r²SCAN": -5.05, "PBEsol": -3.45, "PBEsol on the mesh": -3.56}, "core's_part_of_a_in_HSE06_MHz": 0.63, "axial_b_MHz": {"HSE06": 0.37, "DD-PBE0": 0.38, "r²SCAN": 0.35, "PBEsol": 0.41, "PBEsol on the mesh": 0.45}, "principal_values_in_HSE06_MHz": [-6.08, -5.39, -4.62]}, {"nucleus": "¹³C", "count": 3, "place_Å": "-3.09 -1.78 3.62", "from_the_nearest_atom_with_the_most_spin_Å": 5.08, "neighbours": "4 Si at 1.88 Å", "spin_on_each_atom": {"HSE06": 0.005, "DD-PBE0": 0.005, "r²SCAN": 0.006, "PBEsol": 0.007, "PBEsol on the mesh": 0.006}, "spin_in_its_sphere_in_HSE06": {"s": 0.001, "p": 0.003}, "isotropic_a_MHz": {"HSE06": 4.64, "DD-PBE0": 4.84, "r²SCAN": 5.53, "PBEsol": 5.45, "PBEsol on the mesh": 6.8}, "core's_part_of_a_in_HSE06_MHz": -0.47, "axial_b_MHz": {"HSE06": 0.61, "DD-PBE0": 0.64, "r²SCAN": 0.69, "PBEsol": 0.74, "PBEsol on the mesh": 0.67}, "principal_values_in_HSE06_MHz": [5.85, 4.05, 4.0], "axis_of_b_in_HSE06": "-0.37 -0.22 0.90"}, {"nucleus": "²⁹Si", "count": 3, "place_Å": "0.01 3.59 1.75", "from_the_nearest_atom_with_the_most_spin_Å": 3.99, "neighbours": "4 C at 1.83 to 1.88 Å", "spin_on_each_atom": {"HSE06": 0.005, "DD-PBE0": 0.005, "r²SCAN": 0.005, "PBEsol": 0.007, "PBEsol on the mesh": 0.007}, "spin_in_its_sphere_in_HSE06": {"p": -0.002, "d": 0.003}, "isotropic_a_MHz": {"HSE06": 4.18, "DD-PBE0": 3.29, "r²SCAN": 3.46, "PBEsol": 1.11, "PBEsol on the mesh": 2.54}, "axial_b_MHz": {"HSE06": -0.28, "DD-PBE0": -0.28, "r²SCAN": -0.31, "PBEsol": -0.3, "PBEsol on the mesh": -0.3}, "principal_values_in_HSE06_MHz": [4.72, 4.18, 3.63]}], "agreement_between_methods": {"about": "Each is against HSE06. The overlap is 1 − Σ|s − s′|/Σ(|s| + |s′|) over all atoms, and is 1 where their spins are the same. The counts and the mean are over the shells above that have a principal value of 5 MHz or more in HSE06, and the mean is of the changes' sizes, in the principal value whose axis lies nearest to that of HSE06's largest.", "DD-PBE0": {"overlap_of_the_atoms'_spins": 0.97, "shells_with_the_same_sign_of_a": "6 of 7", "same_strongest_shell": true, "mean_change_in_the_largest_principal_value_percent": 6}, "r²SCAN": {"overlap_of_the_atoms'_spins": 0.98, "shells_with_the_same_sign_of_a": "7 of 7", "same_strongest_shell": true, "mean_change_in_the_largest_principal_value_percent": 16}, "PBEsol": {"overlap_of_the_atoms'_spins": 0.91, "shells_with_the_same_sign_of_a": "7 of 7", "same_strongest_shell": true, "mean_change_in_the_largest_principal_value_percent": 22}}, "host_crystal": {"space_group": "P6_3mc", "primitive_cell_Å": ["3.0779 0.0000 0.0000", "-1.5390 2.6655 0.0000", "0.0000 0.0000 10.0772"], "supercell_matrix": [[0, 4, 0], [2, -1, -1], [-5, -2, 0]], "nearest_image_Å": 12.3}, "run_times": ["a rough start in PBEsol or PBEsol+U, an HSE06 relaxation, and the couplings in HSE06 and then in the three other methods, and in PBEsol on a mesh, in VASP (161 atoms): 4,041 s on 16 vCPUs (Intel Xeon)."]}